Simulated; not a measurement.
{"formula": "Cs2SnSeS2", "space_group": "C2/m", "property": "relaxed structure and formation energy", "method": {"name": "r²SCAN+rVV10", "program": "dft"}, "notes": ["The values with spin–orbit coupling rest on a further run, with no atom moved. All the others leave it out.", "The hull is built from a list of measured and predicted phases of these elements, in the same method. Most of those were relaxed by a learned potential and then loosely by DFT, which in a few left the potential's cell as it was.", "A label such as Cs1 counts that element's sites, in the structure's order.", "The formation energy is relative to bcc Cs, grey Sn, trigonal Se and orthorhombic S₈.", "Our list of phases has no other structure of this formula, so none was compared.", "The gap in r²SCAN+rVV10 is typically 20 to 30% too narrow, by our tests."], "structure": {"cell": {"a": 14.283, "b": 7.308, "c": 10.317, "beta": 125.07}, "sites": [["Cs", "4i", 0.0768, 0, 0.3593], ["Cs", "4i", 0.2932, 0, 0.1697], ["Sn", "4i", 0.38, 0, 0.8115], ["Se", "4i", 0.3914, 0, 0.582], ["S", "4g", 0, 0.2516, 0], ["S", "4i", 0.201, 0, 0.7705]], "relaxed_in": "r²SCAN+rVV10", "before_relaxation": {"source": "a calculated one from the Open Quantum Materials Database", "space_group": "P-1", "cell": {"a": 7.423, "b": 8.179, "c": 9.206, "alpha": 74.7, "beta": 69.51, "gamma": 65.54}, "sites": [["Cs", "2i", 0.0793, 0.2126, 0.1392], ["Cs", "2i", 0.3268, 0.5615, 0.3197], ["Sn", "2i", 0.3681, 0.0605, 0.6836], ["Se", "2i", 0.3807, 0.8212, 0.9172], ["S", "2i", 0.1759, 0.3669, 0.7211], ["S", "2i", 0.2769, 0.967, 0.4879]]}}, "values": {"formation_energy_eV_per_atom": -1.148, "energy_above_hull_meV_per_atom": 0, "cohesive_energy_eV_per_atom": 3.46, "band_gap_eV": 2.5, "gap_is_direct": false, "least_direct_gap_eV": 2.59, "density_g_per_cm3": 3.98, "volume_Å3_per_atom": 36.73, "magnetic_order": "none", "formation_energy_with_spin_orbit_eV_per_atom": -1.147, "band_gap_with_spin_orbit_eV": 2.48, "least_direct_gap_with_spin_orbit_eV": 2.55, "dimensions_of_bonding": 3, "is_polar": false, "nearest_neighbours_Å": {"Sn–S": 2.34, "Sn–Se": 2.46, "Cs–S": 3.38}, "neighbours": {"Cs1": "4 S (1 at 3.38, 1 at 3.54 and 2 at 3.69 Å) and 3 Se at 3.69 Å [distorted CsS₄Se₃ pentagonal bipyramid]", "Cs2": "5 S (1 at 3.53, 2 at 3.70 and 2 at 3.94 Å) and 2 Se at 3.63 and 3.69 Å [2 more S at 4.59 Å]", "Sn": "3 S (1 at 2.34 and 2 at 2.49 Å) and 1 Se at 2.46 Å [SnS₃Se tetrahedron, angles 94 to 120°]", "Se": "1 Sn at 2.46 Å and 5 Cs (1 at 3.63 and 4 at 3.69 Å)", "S1": "2 Sn at 2.49 Å (86° apart) and 4 Cs (2 at 3.69 and 2 at 3.94 Å)", "S2": "1 Sn at 2.34 Å and 5 Cs at 3.38 to 3.70 Å"}, "shortest_distances_of_other_pairs_Å": {"Sn–Sn": 3.4}, "lowest_mixture_of_other_formulas": [{"formula": "Cs2SnS3", "space_group": "C2/m", "share_of_atoms": 0.5, "formation_energy_eV_per_atom": -1.16, "structure_is_by_analogy": true}, {"formula": "Cs2SnSe2S", "space_group": "C2/m", "share_of_atoms": 0.5, "formation_energy_eV_per_atom": -1.129, "structure_is_from": "OQMD"}], "energy_above_that_mixture_meV_per_atom": -3}, "notes_on_the_results": {"notes": ["DFT reaches this structure both by itself and after a learned potential has taken the relaxation's first steps. No distortion of lower symmetry was looked for, except any that an order of spins or orbitals brings, so the crystal may be unstable against one.", "The crystal's relaxation began in space group P-1 with 12 atoms in the primitive cell, and ended within 0.03 Å of the higher symmetry of space group C2/m.", "Through its 1 Se and 3 S, Sn shares an edge with 1 Sn. That count leaves out Cs.", "The relaxed crystal is itself among the listed phases, one from OQMD.", "No moments survive from a start with parallel spins.", "The band gap is indirect, from the zone-boundary point k = (1, 0, 0) to Γ. The least direct gap lies at Γ. Here k is in the reciprocal axes of the conventional cell."], "on_the_method": {"known_error": "On compounds with a large volume per atom in our tests, it missed measured formation enthalpies by 0.06 eV per atom and volumes by 1.7% on average. Its competing phases and elements may have used any of our builds. Put on one zero, their energies agreed within 0.13 meV per atom in nine of ten, but about one magnetic run in fifty ended in another state."}}, "run_times": {"relaxation_and_ground_state": ["The learned potential PET-MAD, first guess at the structure, which DFT may not use (12 atoms): 15 s on 4 vCPUs (AMD EPYC).", "r²SCAN+rVV10 single point, 2 runs (12 atoms, 3×3×3 k-mesh, spin-polarised): 9 to 12 s each on 16 vCPUs (Intel Xeon).", "r²SCAN+rVV10 single point (12 atoms, 18 k-points): 12 s on 4 vCPUs (Intel Xeon).", "r²SCAN+rVV10 relaxation, 4 runs (12 atoms): from 10 s (36 k-points, 4 steps) to 19 s (18 k-points, 7 steps) on 16 vCPUs (Intel Xeon), summing to 65 s.", "r²SCAN+rVV10 single point with band energies, 2 runs (12 atoms, 36 k-points): 11 s (bands at 29 k-points) and 22 s (bands at 93 k-points) on 16 vCPUs (Intel Xeon).", "r²SCAN+rVV10+SOC single point with band energies (12 atoms, 18 k-points, bands at 12 k-points): 20 s on 16 vCPUs (Intel Xeon).", "Together these used 39 vCPU-minutes."]}}